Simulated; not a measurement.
{"formula": "RaY2NiO5", "space_group": "Immm", "property": "magnetic ground state among collinear orders", "method": {"name": "r²SCAN+U (U = 2.4 eV on Ni)", "program": "our DFT code", "known_error": "On oxides and halides with a U in our tests, it told rightly whether a magnet has a net moment or is an antiferromagnet in 158 of 184, missed measured ordered moments by 0.3 μB on average, and gave an order to 10 of 11 that really have none."}, "notes": ["The moments are spins alone, and a site's is that within a sphere whose radius is about 0.4 of its atom's shortest bond.", "A label such as O2 counts that element's sites, in the structure's order.", "The values with spin–orbit coupling rest on a further run, with no atom moved and the spins started along c. All the others leave it out.", "Nearly all the compounds of Ra from which the hull is built are copies of like elements' compounds, so a missing competing phase is likelier than usual.", "In our tests on oxides of divalent Mn or Ni, the gap in r²SCAN with a U was mostly too narrow, by up to 1.8 eV."], "caution": "Some of these results are doubtful; see the notes after them.", "structure": {"cell": {"a": 3.798, "b": 5.823, "c": 11.377}, "sites": [["Ra", "2a", 0, 0, 0], ["Y", "4j", 0.5, 0, 0.2966], ["Ni", "2c", 0.5, 0.5, 0], ["O", "2d", 0.5, 0, 0.5], ["O", "8l", 0, 0.2372, 0.3491]], "relaxed_in": "r²SCAN+U (U = 2.4 eV on Ni)", "starting_structure": "a guess, made by putting other elements into another crystal's structure, with its cell estimated from like compounds, by learned potentials and a fit to DFT's volumes"}, "values": {"magnetic_order": "antiferromagnetic", "kind_of_order_is_decided_in_this_method": true, "net_moment_μB_per_formula_unit": 0.0, "site_moments_μB": {"Ni": [1.61, -1.61], "O2": [0.05, -0.05]}, "with_spin_orbit": {"sizes_of_spin_moments_μB": {"Ni": 1.61}}, "without_it_on_the_same_k_points": {"sizes_of_spin_moments_μB": {"Ni": 1.61}}, "list_of_orders": [{"order": "the ground state's order (spins opposed in all of the Ni–Ni pairs at 3.80 Å, none at 5.82 Å and half at 6.67 Å)", "energy_meV_per_magnetic_atom": -54}, {"order": "spins opposed in all of the Ni–Ni pairs at 3.80 Å, all at 5.82 Å and half at 6.67 Å", "energy_meV_per_magnetic_atom": -54}, {"order": "spins opposed in none of the Ni–Ni pairs at 3.80 Å, none at 5.82 Å and all at 6.67 Å", "energy_meV_per_magnetic_atom": -0.8}, {"order": "spins opposed in none of the Ni–Ni pairs at 3.80 Å, all at 5.82 Å and half at 6.67 Å", "energy_meV_per_magnetic_atom": -0.4}, {"order": "parallel spins", "energy_meV_per_magnetic_atom": 0}]}, "ground_state": {"method": "r²SCAN+U", "program": "our DFT code", "energy_above_hull_meV_per_atom": 0}, "repeats": [{"of": "relaxation and ground state", "report": ["VASP relaxed RaY₂NiO₅ again in r²SCAN+U, from our DFT code's structure but with its own starting spins, with VASP's own PAW files. Our DFT code's values are in brackets.", "It has space group Immm, with a = 3.799 Å (3.798 Å), b = 5.829 Å (5.823 Å), c = 11.362 Å (11.377 Å), and no atom shifted by more than 0.004 Å within the cell.", "Formation energy: −3.074 eV per atom (−3.086).", "Volume: 13.98 Å³ per atom (13.98).", "Gap: 3.03 eV (3.05).", "Net moment: 0.00 μB per formula unit (0.00).", "Largest site moment: 1.63 μB (1.61).", "VASP's U acts within its atomic spheres, on other orbitals than our DFT code's, so the codes differ more than they would without a U. VASP's fitted energies for Ni and O were matched to our DFT code's results, so the formation energies agree partly by construction.", "Magnetism: antiferromagnetic, with no net moment. Spins are opposed in all of the Ni–Ni pairs at 3.80 Å. The spins form alternating (110) layers, 3.2 Å apart. The pairs that O bridges at over 140° are Ni–O–Ni at 3.80 Å (180°), all opposed. The moments within atomic spheres, whose radii are about 0.4 of each atom's shortest bond and so grow with it, are Ni ±1.63, O2 ±0.05 μB.", "This is the lowest state found from six collinear starts. On the structure relaxed from parallel spins, rougher runs with fewer k-points give the states these energies in meV per Ni, by the share of Ni–Ni pairs that are opposed: this order (all at 3.80 Å, all at 5.83 Å and half at 6.66 Å), −51; all at 3.80 Å, none at 5.83 Å and half at 6.66 Å, −50; parallel, 0; none at 3.80 Å, all at 5.83 Å and half at 6.66 Å, +0.7. With the full k-points, and relaxed only where that promised a gain, this state lies 49 meV per Ni below parallel spins. Relaxing this order promised next to no gain, so its structure is the one to which the parallel start relaxed. The list leaves out further states, from +0.9 up."], "run_times": {"this_calculation": ["VASP, r²SCAN+U single point, 12 runs: from 84 s (9 atoms, 45 k-points, light settings) to 16 min (18 atoms, 32 k-points, spin-polarised, light settings) on 4 vCPUs, summing to 81 min.", "VASP, r²SCAN+U single point (18 atoms, 84 k-points, spin-polarised): 12 min on 16 vCPUs (AMD EPYC).", "The learned potential PET-OMat, finite-difference Hessian to precondition DFT's relaxation (9 atoms): 9 s on 4 vCPUs (Intel Xeon).", "VASP, r²SCAN+U relaxation (9 atoms, 48 k-points, spin-polarised, 3 steps): 4.3 min on 16 vCPUs (Intel Xeon).", "VASP, r²SCAN+U single point with band energies (18 atoms, 84 k-points, bands at 110 k-points, spin-polarised): 29 min on 16 vCPUs (AMD EPYC).", "Together these used 17 vCPU-hours."]}}], "notes_on_the_results": {"notes": ["By their coarse meshes of k-points, the list's energies can be several meV off.", "Spins are opposed in all of the Ni–Ni pairs at 3.80 Å. The spins form alternating (101) layers, 3.6 Å apart. The pairs that O bridges at over 140° are Ni–O–Ni at 3.80 Å (180°), all opposed.", "This is the lowest state found from six collinear starts. The list's distances and energies, per Ni, are from rougher runs with fewer k-points, on the structure relaxed from parallel spins. With the full k-points, and relaxed only where that promised a gain, this state lies 54 meV per Ni below parallel spins. Relaxing this order promised next to no gain, so its structure is the one to which the parallel start relaxed. The list leaves out the state without moments, which lies at +1726."]}}